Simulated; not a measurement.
{"formula": "CaMg4Pd5", "space_group": "P4/mmm", "property": "optical response and colour of a metal", "method": {"name": "r²SCAN", "program": "dft", "known_error": "In our tests on 21 metals, its reflectance near 633 nm missed the measured one by 4 percentage points in the median, but by 19 to 28 in copper, TiN and AuAl₂, and in an earlier test by 38 in VN."}, "notes": ["The spectrum is that of independent particles, without local fields or spin–orbit coupling. The free electrons' damping isn't calculated, but taken as 0.1 eV. The transitions between bands are smeared by 0.1 eV, and their lifetimes, which would smooth peaks and dips, are left out.", "A reflectance is a flat surface's at normal incidence, and the colour is that of its mirror reflection in daylight. They and ε are means over polarisations. The film is free-standing and has that mean ε, and the sunlight is AM1.5G. The sphere is far smaller than the wavelength, and a value for a range is a mean over photon energy.", "The lowest plasmon is taken as the first energy at which ε₁ rises through zero with an ε₂ under 2, or under 5 if that zero is sharp."], "structure": {"cell": {"a": 3.172, "c": 16.667}, "sites": [["Ca", "1a", 0, 0, 0], ["Mg", "2g", 0, 0, 0.2151], ["Mg", "2g", 0, 0, 0.4054], ["Pd", "1d", 0.5, 0.5, 0.5], ["Pd", "2h", 0.5, 0.5, 0.1231], ["Pd", "2h", 0.5, 0.5, 0.312]], "relaxed_in": "r²SCAN", "starting_structure": "a calculated one from the Alexandria database"}, "values": {"unscreened_plasma_energy_of_free_electrons_eV": 5.92, "least_unscreened_plasma_energy_over_polarisations_eV": 5.02, "polarisation_of_plasmon_and_onset": "across c", "lowest_plasmon_eV": null, "interband_onset_eV": null, "reflectance_percent": {"450 nm": 55, "550 nm": 65, "633 nm": 70, "650 nm": 70}, "permittivity_at_633_nm": {"ε1": -11, "ε2": 10}, "interband_ε2": {"0.5 eV": 61, "0.75 eV": 33, "1 eV": 27, "1.25 eV": 14, "1.5 eV": 9.4, "2 eV": 9.3, "3 eV": 6.1, "5 eV": 4.0}, "plasmonic_quality_−ε1/ε2_at_633_nm": 1.1, "colour_CIELAB": {"L*": 85, "a*": 0, "b*": 8, "C*": 8}, "sunlight_absorbed_by_an_opaque_piece_percent": 26, "daylight_through_a_10_nm_film_percent": 40, "width_of_hyperbolic_range_eV": 0.0, "absorption_of_a_small_sphere_in_water_um2_per_um3": {"400 to 700 nm": 31, "700 to 1350 nm": 3.7}, "mean_interband_ε2_from_800_to_2500_nm": 27}, "ground_state": {"method": "r²SCAN", "program": "dft", "energy_above_hull_meV_per_atom": 26, "magnetic_order": "none"}, "notes_on_the_results": {"notes": ["The free electrons' plasma energy is 5.92 eV (6.3 across c and 5.0 along c). The plasmon is given for light polarised across c, where the crystal conducts best. That polarisation's ε₁ first rises through zero at 6.98 eV, but with an ε₂ of 2.1 that is too damped to count as a plasmon. With such a loss a zero counts only if its width is under a fifth of its energy, and this one's width is 3.02 eV. That polarisation has no plasmon up to 24 eV.", "For light polarised across c, the ε₂ of the transitions between bands is already over 1 at 0.3 eV, the lowest energy that is looked at, so no onset is given.", "Between 0.5 and 5 eV, a small sphere of it in water absorbs with its most prominent peak at 3.52 eV, where its cross-section for each volume is 73 μm² per μm³ and ε is −2.7 + 4.6i for the polarisation that absorbs most. By 5 eV that cross-section has risen further, to 100. The sphere's plasmon needs ε₁ near −3.5 and a small ε₂.", "From 6.64 eV to 6.97 eV, ε₁ is negative for one polarisation and positive for another, and that is the widest of several such stretches. But to count as hyperbolic it has to be larger in size than ε₂ in both, and no such range is 0.05 eV wide. Within that stretch it comes nearest at 6.77 eV, where ε is −0.21 + 2.2i across c and 0.24 + 2.4i along c."]}, "run_times": {"this_property": ["r²SCAN single point with independent-particle optics (10 atoms, 392 k-points, 154 bands, k·p interpolation between the k-points): 2.2 min on 4 vCPUs (AMD EPYC)."]}}